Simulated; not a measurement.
{"material": "amorphous SiO₂/largely crystalline HfO₂ with an oxide layer of 75% Ho and 25% U", "family": "dipole layers between amorphous silica and largely crystalline hafnia", "design": {"dopant": "U", "codopant": "Ho", "share": 75}, "added_cations_1e14_per_cm2": {"Ho": 5.44, "U": 1.81}, "method": "Learned potentials made this structure. NEP89 quenched the two films, and PET-MAD relaxed them, and then, with every mass set to 25 u, melted the middle of the stack at 5000 K, held it at 3200 K for 4.5 ps, cooled it to 1400 K in 9 ps and then to 100 K, and relaxed it. r²SCAN in our DFT code at 500 eV (PAW, Γ point, dipole correction) then relaxed it for up to 12 steps, towards 0.12 eV/Å. Atoms tagged 0 stayed where the potentials put them, and those tagged 2 moved as one body. The undoped stacks' and crystalline oxides' values were calculated beforehand in our DFT code, with the same PAW files. A threshold shift is the vacuum step of a blank, which is the same stack with a layer of HfO₂, less this stack's. The learned potential is poor for open 4f shells, so it melted Y in place of Ho, and only the DFT relaxation tells the two apart. There Ho is trivalent, with its 4f electrons held in the core, so their levels are left out of the gap.", "check_against_measurements": "This method missed its check: for six elements, differences between mean shifts were 0.32 V off, where 0.25 was allowed and predicting no change gives 0.44. That supports a large change's direction, and not its size. The other quantities are unchecked. No measured shift was compared for Ho. No measured shift was compared for U.", "limits": "There is no silicon channel, gate metal or fixed charge, and the layer was put at the interface by hand. The potentials have no explicit long-range electrostatics. PET-MAD's energies favour large dipoles more than r²SCAN's do, so it probably exaggerates differences between layers. The slab's free faces can set its gap. The melt's height is fixed by an assumed volume for each oxide, which the added thickness mostly repeats.", "note": "This is one small glass. Its step scatters from glass to glass by 0.6 to 1.2 V, depending on the layer, so only the mean of many is a prediction. A state's shares are as our DFT code divides it among the atoms, and another division would give other shares.", "caution": "Some of these results are doubtful; see the notes after them.", "zero_of_the_shifts": "The blank only adds HfO₂ to HfO₂, which should shift nothing, yet its vacuum step lies 0.26 ± 0.05 V from that of the stack with no layer, for an unknown cause. So the zero of these shifts is unsure by about that much, and those from the blank were mostly more negative than the measured ones. This layer's mean shift is negative from the blank and positive from the stack with no layer, so the calculation doesn't show which way it moves a threshold.", "threshold_shift_of_all_cells_V": {"mean": -0.225, "standard_error": 0.073, "cells": 126, "mean_from_the_stack_with_no_layer": 0.042}, "r2SCAN": {"vacuum_step_hafnia_less_silica_eV": -0.355, "slab_gap_eV": 1.754, "highest_filled_state_shares": {"O": 0.95, "Si": 0.0, "Hf": 0.04, "Ho": 0.01, "U": 0.0}, "lowest_empty_state_shares": {"O": 0.12, "Si": 0.0, "Hf": 0.0, "Ho": 0.0, "U": 0.88}, "threshold_shift_V": -0.611, "largest_force_left_eV_per_angstrom": 0.116, "dopants": {"Ho": {"effective_coordination_number": 5.4, "oxygen_bond_angstrom": 2.256, "share_of_its_oxygens_on_Si": 0.41, "share_of_its_oxygens_on_Hf": 0.56}, "U": {"effective_coordination_number": 5.09, "oxygen_bond_angstrom": 2.07, "share_of_its_oxygens_on_Si": 0.3, "share_of_its_oxygens_on_Hf": 0.3}}, "Si_O_Si_bridges": 41, "oxygens_on_one_Si": 14, "O_O_bonds": 0}, "HSE06_on_that_structure": {"vacuum_step_hafnia_less_silica_eV": -0.41, "slab_gap_eV": 3.11}, "structure_from_the_learned_potentials": {"cell_angstrom": [10.5, 10.5, 30.0], "elements": "O Si Si Si O O O Si O O O O O O O Si O O Si Si O O Si O O Si O O Si O Si O Si O Si O O O Si O O O O O Si Si O O O Si O O O O Si O O Si O O O O O Si O Si O Si Si Si O O O O Hf O O O Hf Hf O Hf O Hf Hf O O Hf O O O O Hf O O O O Hf Hf O O O Hf O O Hf O O O O Hf O Hf Hf O O Hf Hf Hf O O O O O O O O O Hf O O Hf Hf Hf Hf O O O O Hf O O O O O O O O O Ho O Ho O O U Ho O Ho O O Ho U O O Ho O O", "tags": "00010101100101010011101101110001011110000001000010010101011110101100010112121211111222221212111212222222112122211212121121221211112122121122211111111111111111111111111", "positions_angstrom": [[7.743, 0.365, 5.799], [9.655, 6.299, 8.418], [7.18, 1.645, 6.674], [9.179, 6.764, 11.552], [1.966, 5.513, 6.001], [2.365, 3.539, 9.83], [10.245, 7.582, 7.632], [3.188, 8.295, 9.956], [2.504, 1.377, 11.12], [6.762, 8.245, 5.604], [7.498, 1.3, 8.252], [0.114, 2.576, 10.81], [8.402, 5.485, 7.767], [3.998, 3.181, 12.594], [0.429, 5.288, 8.339], [9.918, 2.062, 12.186], [3.124, 0.401, 7.025], [3.268, 7.054, 7.763], [2.749, 9.899, 13.979], [3.987, 4.324, 13.786], [4.405, 5.744, 13.168], [9.973, 4.476, 6.047], [7.576, 5.762, 15.665], [5.103, 1.031, 11.569], [5.882, 6.712, 7.592], [1.372, 7.823, 12.337], [6.153, 9.33, 12.712], [6.934, 9.996, 10.378], [1.796, 0.036, 7.895], [5.55, 1.588, 6.474], [4.544, 6.226, 8.35], [1.447, 10.366, 14.826], [3.195, 3.532, 8.442], [9.237, 6.608, 9.945], [8.961, 4.43, 13.492], [1.361, 6.873, 13.607], [10.226, 8.007, 11.942], [1.057, 1.199, 8.79], [6.973, 10.341, 8.801], [4.412, 6.795, 5.465], [4.245, 4.676, 7.967], [9.366, 8.758, 5.613], [4.045, 2.17, 8.55], [7.58, 5.105, 14.107], [7.913, 9.271, 6.193], [8.308, 4.665, 6.37], [7.144, 5.593, 5.566], [2.264, 9.379, 8.941], [2.453, 4.3, 14.39], [2.872, 6.86, 6.185], [5.365, 10.351, 8.443], [4.342, 6.985, 9.783], [7.734, 9.245, 7.842], [4.254, 9.214, 10.806], [6.051, 6.814, 5.98], [9.586, 5.435, 12.36], [7.751, 3.126, 6.344], [5.566, 9.994, 11.357], [3.543, 4.302, 20.26], [3.334, 0.885, 13.54], [2.077, 7.525, 10.874], [1.903, 3.441, 7.43], [9.357, 0.598, 12.033], [0.908, 4.65, 6.907], [6.252, 6.776, 15.562], [3.724, 1.659, 12.156], [0.64, 10.018, 6.924], [0.274, 8.526, 6.433], [4.538, 0.976, 7.592], [1.495, 2.151, 10.099], [1.712, 7.989, 5.795], [5.002, 3.954, 15.017], [9.028, 6.344, 15.902], [2.158, 5.818, 22.714], [9.77, 2.314, 20.403], [10.132, 2.323, 22.507], [5.842, 9.305, 18.557], [2.159, 9.319, 22.717], [4.766, 2.538, 20.352], [4.751, 5.908, 20.51], [0.865, 7.568, 20.828], [10.072, 5.758, 20.278], [3.651, 7.354, 17.494], [3.625, 9.317, 24.114], [6.289, 0.574, 23.012], [7.405, 2.326, 22.715], [4.877, 5.824, 22.53], [6.289, 7.572, 23.013], [1.063, 4.03, 16.813], [4.92, 0.571, 24.487], [7.024, 4.69, 16.81], [7.735, 4.074, 24.531], [4.916, 5.905, 17.107], [0.776, 0.646, 20.911], [0.8, 3.96, 20.712], [7.402, 9.324, 22.717], [9.337, 9.293, 14.82], [3.625, 2.317, 24.114], [8.882, 2.323, 24.095], [10.174, 7.573, 24.462], [7.734, 0.576, 24.53], [10.13, 5.822, 22.507], [3.624, 5.818, 24.112], [4.877, 9.323, 22.531], [3.097, 2.228, 16.123], [1.765, 0.588, 19.15], [2.477, 7.567, 24.53], [0.555, 9.299, 18.971], [2.477, 4.068, 24.53], [4.92, 7.569, 24.487], [1.045, 0.568, 22.995], [3.76, 4.43, 17.548], [1.954, 7.738, 18.929], [1.045, 4.068, 22.992], [3.534, 7.414, 20.217], [2.476, 0.567, 24.535], [7.424, 4.311, 19.241], [8.882, 5.822, 24.095], [2.038, 3.908, 18.764], [6.07, 4.12, 20.905], [10.175, 4.069, 24.463], [1.297, 5.838, 18.918], [10.172, 0.572, 24.463], [4.92, 4.071, 24.488], [5.288, 0.82, 16.871], [4.878, 2.324, 22.531], [5.628, 0.638, 20.7], [6.011, 7.562, 20.965], [4.956, 9.162, 20.287], [3.144, 2.038, 19.283], [2.16, 2.316, 22.716], [5.583, 2.728, 16.573], [1.044, 7.569, 22.992], [8.881, 9.322, 24.095], [9.723, 9.148, 20.473], [7.404, 5.823, 22.715], [9.161, 5.089, 18.545], [8.72, 4.146, 20.822], [7.735, 7.572, 24.529], [6.289, 4.073, 23.013], [10.13, 9.322, 22.507], [7.444, 2.143, 16.431], [8.724, 0.396, 20.238], [0.622, 2.188, 13.326], [2.093, 9.235, 12.664], [8.4, 2.545, 18.848], [3.217, 9.648, 19.274], [8.961, 10.009, 17.47], [0.979, 7.875, 16.795], [5.859, 7.178, 13.388], [1.918, 0.012, 17.228], [9.35, 3.3, 16.932], [5.872, 2.832, 18.669], [0.562, 2.28, 18.756], [1.575, 2.419, 15.09], [4.08, 9.595, 16.992], [5.897, 5.822, 18.834], [8.524, 9.416, 12.847], [9.961, 4.164, 14.739], [8.86, 7.424, 20.233], [7.208, 0.614, 18.302], [0.05, 9.77, 16.357], [10.401, 1.543, 16.008], [3.833, 9.063, 14.804], [0.719, 5.993, 15.513], [7.783, 7.33, 12.14], [8.718, 3.05, 12.683]]}, "structure_after_r2SCAN": {"cell_angstrom": [10.5, 10.5, 30.0], "elements": "O Si Si Si O O O Si O O O O O O O Si O O Si Si O O Si O O Si O O Si O Si O Si O Si O O O Si O O O O O Si Si O O O Si O O O O Si O O Si O O O O O Si O Si O Si Si Si O O O O Hf O O O Hf Hf O Hf O Hf Hf O O Hf O O O O Hf O O O O Hf Hf O O O Hf O O Hf O O O O Hf O Hf Hf O O Hf Hf Hf O O O O O O O O O Hf O O Hf Hf Hf Hf O O O O Hf O O O O O O O O O Ho O Ho O O U Ho O Ho O O Ho U O O Ho O O", "tags": "00010101100101010011101101110001011110000001000010010101011110101100010112121211111222221212111212222222112122211212121121221211112122121122211111111111111111111111111", "positions_angstrom": [[7.743, 0.365, 5.799], [9.655, 6.299, 8.418], [7.18, 1.645, 6.674], [9.108, 6.899, 11.477], [1.966, 5.513, 6.001], [2.348, 3.582, 9.811], [10.245, 7.582, 7.632], [3.168, 8.301, 9.956], [2.429, 1.45, 11.08], [6.762, 8.245, 5.604], [7.498, 1.3, 8.252], [0.008, 2.666, 10.644], [8.402, 5.485, 7.767], [4.018, 3.304, 12.435], [0.429, 5.288, 8.339], [9.765, 2.214, 12.024], [3.124, 0.401, 7.025], [3.268, 7.054, 7.763], [2.561, 10.097, 13.84], [3.821, 4.519, 13.536], [4.196, 5.925, 12.865], [9.973, 4.476, 6.047], [7.353, 5.96, 15.434], [5.038, 1.115, 11.446], [5.882, 6.712, 7.592], [1.274, 7.946, 12.266], [6.08, 9.449, 12.701], [6.907, 10.028, 10.384], [1.796, 0.036, 7.895], [5.55, 1.588, 6.474], [4.544, 6.226, 8.35], [1.217, 10.621, 14.586], [3.195, 3.532, 8.442], [9.191, 6.666, 9.894], [8.786, 4.564, 13.338], [1.224, 7.041, 13.564], [10.141, 8.149, 11.829], [1.057, 1.199, 8.79], [6.973, 10.341, 8.801], [4.412, 6.795, 5.465], [4.245, 4.676, 7.967], [9.366, 8.758, 5.613], [4.045, 2.17, 8.55], [7.384, 5.257, 13.889], [7.913, 9.271, 6.193], [8.308, 4.665, 6.37], [7.144, 5.593, 5.566], [2.264, 9.379, 8.941], [2.259, 4.371, 14.044], [2.872, 6.86, 6.185], [5.365, 10.351, 8.443], [4.335, 6.999, 9.777], [7.734, 9.245, 7.842], [4.237, 9.217, 10.808], [6.051, 6.814, 5.98], [9.514, 5.592, 12.305], [7.751, 3.126, 6.344], [5.506, 10.078, 11.328], [3.286, 4.59, 20.01], [3.276, 1.03, 13.443], [2.038, 7.547, 10.858], [1.903, 3.441, 7.43], [9.181, 0.753, 11.906], [0.908, 4.65, 6.907], [6.057, 6.987, 15.274], [3.679, 1.778, 12.063], [0.64, 10.018, 6.924], [0.274, 8.526, 6.433], [4.538, 0.976, 7.592], [1.434, 2.213, 10.055], [1.712, 7.989, 5.795], [4.772, 4.341, 14.864], [8.794, 6.577, 15.646], [1.879, 6.113, 22.428], [9.48, 2.589, 20.14], [9.852, 2.618, 22.221], [5.58, 9.578, 18.318], [1.88, 9.614, 22.431], [4.51, 2.829, 20.08], [4.505, 6.204, 20.218], [0.597, 7.89, 20.527], [9.794, 6.04, 19.984], [3.42, 7.625, 17.254], [3.345, 9.612, 23.828], [6.01, 0.87, 22.726], [7.125, 2.621, 22.429], [4.597, 6.119, 22.244], [6.01, 7.867, 22.727], [0.859, 4.219, 16.563], [4.64, 0.866, 24.201], [6.808, 4.915, 16.585], [7.456, 4.37, 24.245], [4.633, 6.16, 16.8], [0.492, 0.915, 20.626], [0.537, 4.243, 20.438], [7.122, 9.619, 22.431], [9.228, 9.366, 14.623], [3.345, 2.612, 23.828], [8.602, 2.618, 23.809], [9.894, 7.868, 24.176], [7.454, 0.87, 24.244], [9.85, 6.117, 22.221], [3.344, 6.113, 23.826], [4.597, 9.618, 22.245], [2.994, 2.482, 15.84], [1.502, 0.881, 18.881], [2.197, 7.862, 24.245], [0.276, 9.608, 18.632], [2.197, 4.363, 24.244], [4.64, 7.864, 24.202], [0.765, 0.863, 22.709], [3.443, 4.754, 17.325], [1.701, 8.016, 18.662], [0.765, 4.363, 22.706], [3.272, 7.694, 19.949], [2.197, 0.862, 24.249], [7.149, 4.599, 18.938], [8.602, 6.117, 23.809], [1.783, 4.193, 18.562], [5.813, 4.405, 20.608], [9.896, 4.364, 24.177], [1.033, 6.118, 18.637], [9.893, 0.867, 24.177], [4.64, 4.366, 24.202], [5.093, 1.051, 16.63], [4.598, 2.62, 22.245], [5.363, 0.936, 20.417], [5.748, 7.848, 20.677], [4.682, 9.448, 20.035], [2.87, 2.327, 19.038], [1.88, 2.611, 22.43], [5.356, 2.95, 16.312], [0.764, 7.864, 22.706], [8.601, 9.617, 23.809], [9.471, 9.425, 20.179], [7.124, 6.118, 22.43], [8.944, 5.304, 18.244], [8.451, 4.455, 20.528], [7.455, 7.867, 24.243], [6.01, 4.368, 22.727], [9.85, 9.617, 22.221], [7.23, 2.372, 16.178], [8.451, 0.654, 19.944], [0.454, 2.368, 13.144], [1.967, 9.384, 12.518], [8.091, 2.799, 18.618], [2.942, 9.938, 19.028], [8.672, 10.3, 17.148], [0.759, 8.118, 16.579], [5.754, 7.252, 13.119], [1.724, 0.331, 16.96], [9.112, 3.468, 16.759], [5.592, 3.113, 18.373], [0.257, 2.555, 18.489], [1.355, 2.668, 14.956], [3.847, 9.868, 16.806], [5.624, 6.095, 18.526], [8.398, 9.54, 12.693], [9.737, 4.291, 14.616], [8.608, 7.704, 19.894], [6.946, 0.868, 18.043], [-0.163, 10.012, 16.164], [10.182, 1.751, 15.829], [3.579, 9.248, 14.716], [0.428, 6.229, 15.408], [7.686, 7.459, 11.976], [8.553, 3.226, 12.463]]}, "notes_on_the_results": {"known_limit": "Where our DFT code holds a lanthanide's 4f shell in the core, it uses pslibrary's PAW files with an added f projector. That projector was set by agreement with VASP, so a repeat in VASP isn't wholly independent. "}, "run_times": ["melt and quench of 2 cells with the learned potential PET-MAD, 64 runs (167 atoms): 2,405 to 5,706 s each on 4 vCPUs (AMD EPYC, Intel Xeon).", "r²SCAN relaxation in our DFT code, 128 runs (167 atoms): 357 to 2,439 s each on 16 vCPUs (AMD EPYC, Intel Xeon).", "HSE06 single point in our DFT code, 4 runs (167 atoms): 671 to 1,507 s each on 16 vCPUs (AMD EPYC, Intel Xeon)."]}